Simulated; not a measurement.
{"formula": "Sc4Ga6Al7", "space_group": "Im-3m", "property": "relaxed structure and formation energy", "method": {"name": "r²SCAN", "program": "dft", "known_error": "On alloys and other crystals with few anions or none in our tests, it missed measured formation enthalpies by 0.05 eV per atom and volumes by 1.5% on average. Its competing phases and elements may have used any of our builds. Put on one zero, their energies agreed within 0.13 meV per atom in nine of ten, but about one magnetic run in fifty ended in another state."}, "notes": ["A learned potential took the relaxation's first steps, and DFT finished it. No distortion of lower symmetry was looked for, except any that an order of spins or orbitals brings, so the crystal may be unstable against one.", "The hull is built from a list of measured and predicted phases of these elements, in the same method. Most of those were relaxed by a learned potential and then loosely by DFT, which in a few left the potential's cell as it was.", "In our tests the cohesive energies of 22 transition metals missed by 0.4 eV per atom on average, and a compound carries its elements' errors in proportion.", "The states at the Fermi level are averaged over about 0.1 eV.", "A label such as Al1 counts that element's sites, in the structure's order.", "The formation energy is relative to hcp Sc (ferromagnetic in r²SCAN, unlike the real metal; the moments lower that metal by about 40 meV per Sc atom), α-Ga and fcc Al.", "Our list of phases has no other structure of this formula, so none was compared."], "values": {"formation_energy_eV_per_atom": -0.409, "energy_above_hull_meV_per_atom": 63, "cohesive_energy_eV_per_atom": 3.84, "band_gap_eV": 0.0, "states_at_fermi_level_per_eV_per_atom": 0.36, "unenhanced_sommerfeld_coefficient_mJ_per_K2_per_mol_of_atoms": 0.85, "density_g_per_cm3": 4.43, "volume_Å3_per_atom": 17.35, "magnetic_order": "none", "dimensions_of_bonding": 3, "is_polar": false, "nearest_neighbours_Å": {"Ga–Al": 2.57, "Sc–Al": 2.96}, "neighbours": {"Sc": "6 Al at 2.96 Å and 6 Ga at 3.00 Å [distorted cuboctahedron]", "Ga": "5 Al (1 at 2.57 and 4 at 2.65 Å) and 4 Sc at 3.00 Å", "Al1": "6 Ga at 2.57 Å [octahedron]", "Al2": "4 Ga at 2.65 Å, 4 Al at 2.96 Å and 4 Sc at 2.96 Å [cuboctahedron]"}, "shortest_distances_of_other_pairs_Å": {"Ga–Ga": 3.25}, "lowest_mixture_of_other_formulas": [{"formula": "Sc2Ga3Al3", "space_group": "Pmmm", "share_of_atoms": 0.941, "formation_energy_eV_per_atom": -0.502, "structure_is_from": "Alexandria"}, {"formula": "Al", "share_of_atoms": 0.059}], "energy_above_that_mixture_meV_per_atom": 63}, "structure": {"cell": {"a": 8.386}, "sites": [["Sc", "8c", 0.25, 0.25, 0.25], ["Ga", "12e", 0.3062, 0, 0], ["Al", "2a", 0, 0, 0], ["Al", "12d", 0.25, 0, 0.5]], "relaxed_in": "r²SCAN", "before_relaxation": {"source": "a calculated one from the Alexandria database", "space_group": "Im-3m", "cell": {"a": 8.453}, "sites": [["Sc", "8c", 0.25, 0.25, 0.25], ["Ga", "12e", 0.3048, 0, 0], ["Al", "2a", 0, 0, 0], ["Al", "12d", 0.25, 0, 0.5]]}}, "notes_on_the_results": {"notes": ["No lower state came from starting with parallel or opposed spins."]}, "run_times": {"relaxation_and_ground_state": ["The learned potential PET-MAD, first guess at the structure, which DFT may not use (17 atoms): 10 s on 4 vCPUs (AMD EPYC).", "r²SCAN single point, 6 runs (17 atoms): from 8 s (5×5×5 k-mesh, light settings) to 27 s (32 k-points, spin-polarised) on 4 vCPUs (Intel Xeon), summing to 1.7 min.", "r²SCAN single point, 3 runs (spin-polarised, light settings): from 9 s (17 atoms, 5×5×5 k-mesh) to 20 s (34 atoms, 54 k-points) on 16 vCPUs (Intel Xeon), summing to 42 s.", "r²SCAN relaxation (17 atoms, 5×5×5 k-mesh, 4 steps): 5 s on 16 vCPUs (Intel Xeon).", "r²SCAN single point with band energies (17 atoms, 6×6×6 k-mesh, bands at 47 k-points): 12 s on 16 vCPUs (Intel Xeon).", "Together these used 23 vCPU-minutes."]}}